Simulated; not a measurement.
{"formula": "Be2C", "space_group": "Fm-3m", "property": "the elastic constants, and the bulk, shear and Young's moduli", "method": {"name": "small strains, starting from the crystal as relaxed in rVV10", "program": "VASP 6.6.1", "run_in": "rVV10", "as_run": ["VASP strained the relaxed crystal, in rVV10."], "in_general": "The cell is strained slightly along each independent direction, its atoms are relaxed, and the elastic constants are read from the stresses, in the ground state's own method and magnetic order. The moduli are Hill's means for a dense polycrystal at 0 K. They say how a perfect crystal gives at first, and nothing of when it yields or breaks. Our DFT code, VASP or ABINIT gives the forces and stresses, and our own scripts fit the constants to them. Outside our DFT code they also relax the atoms, and they correct VASP's stress for its cutoff."}, "notes": ["VASP strained the relaxed crystal, in rVV10."], "structure": {"cell": {"a": 4.333}, "sites": [["Be", "8c", 0.25, 0.25, 0.25], ["C", "4a", 0, 0, 0]], "relaxed_in": "rVV10", "starting_structure": "a measured one from the Crystallography Open Database"}, "values": {"bulk_modulus_in_GPa": 199, "shear_modulus_in_GPa": 226, "Young's_modulus_in_GPa": 492}, "notes_on_the_results": {"notes": ["Elastic constants in GPa (atoms relaxed under strains of about 1%): C₁₁ = 566, C₁₂ = 16.0, C₄₄ = 198.", "A polycrystal, by Hill's mean: bulk modulus 199 GPa, shear modulus 226 GPa, Young's modulus 492 GPa, Poisson's ratio 0.09."]}, "run_times": {"this_calculation": ["The learned potential PET-OMat, finite-difference Hessian to precondition DFT's relaxation, 2 runs (3 atoms): 9 to 10 s each on 4 vCPUs (AMD EPYC).", "VASP, rVV10 relaxation in a fixed cell for the elastic constants, 2 runs (3 atoms, 10×10×10 k-mesh, 2 steps): 25 to 48 s each on 16 vCPUs (AMD EPYC).", "Together these used 21 vCPU-minutes."]}}